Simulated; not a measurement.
{"formula": "Cu2ZnSnSe2S2", "space_group": "Fmm2", "property": "Seebeck coefficient against doping and temperature", "of": {"carriers": "electrons"}, "method": {"name": "Boltzmann equation at a constant relaxation time, on HSE06's bands with spin–orbit coupling, as our own script fitted them to its levels and r²SCAN's", "program": "The DFT code and BoltzTraP2 26.3.1", "known_error": "In our tests on five undoped semimetals at 300 K, it had the wrong sign in two, and missed the measured coefficients by 8 to 79 μV/K, while it gave another, Fe₂VAl, a false gap of about 1 eV. In later tests with the DFT code on ScAs and WSi₂, whose bands overlap by over 1 eV, it had the right signs, and missed their small coefficients by up to 7 μV/K. In our tests on 16 doped crystals with gaps under 1 eV in r²SCAN, it missed 66 measured coefficients by 20 μV/K in the median, and nine in ten by under 70."}, "notes": ["BoltzTraP2 interpolated the bands from 295 k-points that symmetry leaves distinct, and misses further points near the edges by about 1 meV.", "Each mass is that of one parabolic band with as many electrons and the same conductivity or Seebeck coefficient. Those are of the electrons alone, and count the undoped crystal's own among them.", "The values without an axis are for grains of all orientations side by side.", "While one sign of carrier conducts, the coefficient depends on how the relaxation time changes with energy, and not on its length. The second set of values has scattering in proportion to the density of states, which in doped crystals missed measurements by more, nearly always falling short, and sometimes had the wrong sign.", "Doping only moves the Fermi level in the static crystal's bands, which is crude at 10²¹ per cm³. Phonon drag and polarons are left out, and whether the crystal can be so doped or so heated isn't calculated.", "The remaining notes are on the crystal's structure and ground state.", "r²SCAN puts Cu's and Ag's filled d levels too high, so such a compound's gap is typically 0.6 to 1.1 eV too narrow, and can close."], "caution": "Some of these results are doubtful; see the notes after them.", "structure": {"cell": {"a": 7.794, "b": 7.877, "c": 11.151}, "sites": [["Cu", "8b", 0.25, 0.25, 0], ["Zn", "4a", 0, 0, 0.2283], ["Sn", "4a", 0, 0, 0.7349], ["Se", "8c", 0, 0.2388, 0.3705], ["S", "8d", 0.2447, 0, 0.1036]], "relaxed_in": "r²SCAN", "starting_structure": "a calculated one from the Materials Project"}, "values": {"net_doping_per_cm3": [1e+18, 1e+19, 1e+20, 1e+21], "seebeck_coefficient_microvolt_per_K": {"300 K": [-240, -88, -44, null], "600 K": [-337, -161, -87, null], "900 K": [-399, -232, -129, null]}, "seebeck_coefficient_with_scattering_by_density_of_states_microvolt_per_K": {"300 K": [-187, -47, 33, null], "600 K": [-271, -96, 22, null], "900 K": [-324, -140, 0, null]}, "seebeck_coefficient_by_axis_microvolt_per_K": {"a": {"300 K": [-240, -87, -46, null], "600 K": [-336, -161, -91, null], "900 K": [-392, -234, -136, null]}, "b": {"300 K": [-244, -89, -48, null], "600 K": [-340, -164, -93, null], "900 K": [-412, -239, -140, null]}, "c": {"300 K": [-238, -87, -39, null], "600 K": [-334, -157, -75, null], "900 K": [-392, -222, -108, null]}}, "conductivity_over_relaxation_time_1e18_per_ohm_m_s": {"300 K": [0.19, 1.7, 10, null], "600 K": [0.16, 1.5, 9.6, null], "900 K": [0.14, 1.3, 8.8, null]}, "conductivity_over_relaxation_time_by_axis_1e18_per_ohm_m_s": {"a": {"300 K": [0.18, 1.6, 9.8, null], "600 K": [0.16, 1.5, 9.5, null], "900 K": [0.14, 1.3, 8.8, null]}, "b": {"300 K": [0.19, 1.7, 11, null], "600 K": [0.17, 1.6, 11, null], "900 K": [0.15, 1.4, 9.9, null]}, "c": {"300 K": [0.19, 1.6, 9.2, null], "600 K": [0.16, 1.5, 8.6, null], "900 K": [0.14, 1.2, 7.6, null]}}, "undoped_seebeck_coefficient_microvolt_per_K": {"600 K": -386, "900 K": -255}, "undoped_seebeck_coefficient_with_scattering_by_density_of_states_microvolt_per_K": {"600 K": -684, "900 K": -453}, "undoped_seebeck_coefficient_by_axis_microvolt_per_K": {"a": {"600 K": -142, "900 K": -108}, "b": {"600 K": -635, "900 K": -406}, "c": {"600 K": -460, "900 K": -286}}, "undoped_conductivity_over_relaxation_time_1e18_per_ohm_m_s": {"600 K": 0.0012, "900 K": 0.033}, "undoped_conductivity_over_relaxation_time_by_axis_1e18_per_ohm_m_s": {"a": {"600 K": 0.0014, "900 K": 0.038}, "b": {"600 K": 0.0011, "900 K": 0.031}, "c": {"600 K": 0.0011, "900 K": 0.031}}, "undoped_carriers_of_each_sign_per_cm3": {"600 K": 5700000000000000.0, "900 K": 1.9e+17}, "fermi_level_above_the_conduction_band_bottom_eV": {"300 K": [0.0, 0.11, 0.37, null], "600 K": [-0.07, 0.08, 0.34, null], "900 K": [-0.17, 0.03, 0.3, null]}, "conductivity_mass_in_electron_masses": {"300 K": [0.15, 0.17, 0.28, null], "600 K": [0.17, 0.19, 0.29, null], "900 K": [0.2, 0.22, 0.32, null]}, "seebeck_mass_in_electron_masses": {"300 K": [0.14, 0.14, 0.32, null], "600 K": [0.15, 0.16, 0.33, null], "900 K": [0.18, 0.2, 0.36, null]}, "highest_power_factor_over_relaxation_time_1e10_W_per_m_K2_s": {"300 K": 3.4, "600 K": 11, "900 K": 22}, "doping_at_that_power_factor_per_cm3": {"300 K": 3e+20, "600 K": 3e+20, "900 K": 4e+20}, "seebeck_coefficient_at_that_power_factor_microvolt_per_K": {"300 K": -40, "600 K": -71, "900 K": -95}, "with_a_coefficient_of_at_least_100_microvolt_per_K": {"highest_power_factor_over_relaxation_time_1e10_W_per_m_K2_s": {"300 K": 1.4, "600 K": 4.3, "900 K": 21}, "doping_at_that_power_factor_per_cm3": {"300 K": 4e+18, "600 K": 3e+19, "900 K": 3e+20}, "seebeck_coefficient_at_that_power_factor_microvolt_per_K": {"300 K": -135, "600 K": -101, "900 K": -100}}, "gap_of_these_bands_eV": 0.82}, "ground_state": {"method": "r²SCAN", "program": "dft", "energy_above_hull_meV_per_atom": 21, "magnetic_order": "none"}, "notes_on_the_results": {"notes": ["The bands are r²SCAN's, corrected by a fit to HSE06's own levels at 50 k-points. Near the edges the fit misses a point that is left out of it by about 11 meV, on average.", "The bands have a gap of 0.82 eV, against a gap of 0.14 eV in r²SCAN with spin–orbit coupling. HSE06 was made self-consistent on a thin k-mesh, which can widen a narrow gap by about 0.05 eV.", "Within 0.3 eV of their bottom, the conduction bands have minima at Γ (one valley). Near the valence band's top the fit misses one of HSE06's own levels by 27 meV.", "The undoped crystal's own electrons and holes change the coefficient by 10 μV/K or more up to 10¹⁸ per cm³ at 900 K, and the second set's often at heavier doping and lower temperature too. Those values hang on the gap, and on giving electrons and holes the same relaxation time.", "The undoped values hang on the gap, and the coefficient above all on the assumption that electrons and holes have the same relaxation time. At 600 K they hold only for a perfect crystal, since a real one's defects can outnumber so few carriers. At 300 K the gap is too wide for the sums to give them.", "A null Seebeck coefficient at one doping is where the Fermi level would lie over 0.5 eV beyond the gap, which wasn't calculated.", "The highest power factor is sought among the dopings of 10¹⁷ to 10²¹ per cm³ that give the coefficient the carriers' own sign, and leave the Fermi level within 0.5 eV of the gap. At 600 and 900 K it is still rising at one of those limits. At 300, 600 and 900 K its coefficient is under 100 μV/K in size, so the carriers' own conduction of heat would leave a poor thermoelectric."]}, "run_times": {"this_property": ["r²SCAN+SOC single point with band energies, 9 runs (8 atoms, 128 k-points): from 17 s (bands at 2 k-points) to 41 s (bands at 76 k-points) on 16 vCPUs (AMD EPYC), summing to 4.3 min.", "Gaussian-process model of a hybrid's correction to the bands, 4 runs: 1 to 2 s each on 4 vCPUs (Intel Xeon), summing to 7 s.", "HSE06+SOC single point with band energies, 3 runs (8 atoms, 3×3×3 k-mesh, light settings): from 2.4 min (bands at 12 k-points) to 3.4 min (bands at 18 k-points) on 16 vCPUs (AMD EPYC), summing to 8.5 min.", "BoltzTraP2, band interpolation and Boltzmann transport (8 atoms, 8 bands, 295 irreducible k-points): 13 s on 4 vCPUs (Intel Xeon).", "BoltzTraP2, band interpolation and search for valleys (8 atoms, 8 bands, 295 irreducible k-points): 14 s on 4 vCPUs (Intel Xeon).", "Together these used 3.4 vCPU-hours."]}}